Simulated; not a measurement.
{"step": "PtF5* + AlH3F* → PtHF5* + AlH2F*", "face": "Pt(111)", "about": "Part of a network of reactions for the thermal atomic layer deposition of Pt on itself. The slab was cut from the crystal at rev-vdW-DF2's lattice (a = 3.954 Å), and is 6.8 Å thick, with its lowest 50% of atoms held. In rev-vdW-DF2's tests of this slab with Cl, CO and an adatom, a finer k-mesh than the energies' moved an energy of adsorption by up to 0.02 eV (1.5%), a wider cell (where the site was the same) by 0.03 eV (1.7%), and more held layers by 0.04 eV (2.7%), where the percentages are of those energies' mean size.", "method": "Plane-wave PAW DFT in our DFT code. rev-vdW-DF2 made the structures and vibrations, from starts that learned potentials proposed, and r²SCAN+rVV10, optB88-vdW and RPBE are single points on those structures. optB88-vdW is close kin to rev-vdW-DF2, so their agreement shows little, and RPBE has no dispersion, so it binds large fragments too weakly. A star marks what is adsorbed. Each fragment is alone in its cell on a clean face, where a film that grows is crowded and rough. Energies are electronic, with no zero-point energy unless they say so. The slab is Pt76, with its lowest 38 atoms held, in a cell of 1.29 nm² by 25 Å, with a dipole correction. Its k-mesh is 2×2 shifted for structures and 3×3 shifted for energies, which are extrapolated from a Gaussian smearing of 0.2 eV. Each energy had a search for lower electronic states. rev-vdW-DF2's also tested for a magnet, and the other methods have spin only where it found one. Reactants and products are each at their lowest found, and apart, from runs that aren't among those timed here.", "search": "The learned potential PET-MAD began 36 scans and 80 guesses with the bonds half made, and refined the lowest.", "known_errors": ["Against 9 binding energies of H, O and small molecules on Ru, Rh and Ir, derived from measurements, the mean absolute error was 0.33 eV (29% of the mean size) in rev-vdW-DF2, 0.49 (43%) in r²SCAN+rVV10, 0.33 (29%) in optB88-vdW and 0.29 (25%) in RPBE. In rev-vdW-DF2, all of them were too strong. RPBE's error is mostly that of NH₃ and two alkanes, which it binds too weakly or not at all. In rev-vdW-DF2, 7 differences between them of over 0.2 eV (0.61 on average) were 25% off, and 100% had the right sign. So rev-vdW-DF2 missed our pass mark (0.2 eV and 25%, with differences under 50% off and 85% right in sign). Trends between faces are barely tested. No measured case had a halogen, a precursor or a large ligand, or was on Mo or a compound.", "In all 26 whole reactions that were checked against tabulated enthalpies (of metal halides, carbonyls and RuO₄), all four methods put the way from the gaseous precursor to the film too far uphill, by a mean 1.6 to 1.9 eV a molecule (47% to 57% of the mean size). Their spread doesn't show this error, and how it's shared among the steps is unknown.", "A random 162 steps were searched again on PET-MAD alone, about three times as hard and from another seed. In rev-vdW-DF2 its top was over 0.1 eV lower (about 14% of a typical barrier) in 24, and that much higher in 11. Only 10 of the lower ones were converged saddles that lead to the products, and those were at most 0.5 eV lower.", "As a test of the program alone, VASP made r²SCAN+rVV10 single points on the same structures for 1099 steps of smaller fragments without spin. Its barriers differed from our DFT code's by a mean 0.004 eV (0.6% of their mean size), and by at most 0.03."], "outcome": "Its barrier is unknown, which doesn't show that the step is slow. The search with the potential found no path from these reactants to these products.", "notes": ["AlH3F* has no energy, as it relaxed to AlF* + 3 H*.", "AlH2F* has no energy, as it relaxed to AlF* + 2 H*."], "run_times": ["a search for a fragment's poses with the learned potential PET-MAD (82 atoms): 833 s on 16 vCPUs (Intel Xeon).", "a search for a step's saddles with the learned potential PET-MAD (87 atoms): 1,451 s on 16 vCPUs (AMD EPYC)."]}